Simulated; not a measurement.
{"formula": "Rb2NaAl3F12", "space_group": "R-3m", "property": "band gap", "method": {"name": "HSE06, without phonons or spin–orbit coupling, but for the values that name the coupling", "program": "dft"}, "notes": ["Coordinates of k are in the reciprocal axes of the conventional cell."], "caution": "The crystal's structure or ground state is in some doubt; see the notes after the results.", "structure": {"cell": {"a": 7.002, "c": 17.628}, "sites": [["Rb", "6c", 0, 0, 0.3768], ["Na", "3a", 0, 0, 0], ["Al", "9d", 0.5, 0, 0.5], ["F", "18h", 0.1258, 0.8742, 0.1691], ["F", "18h", 0.1619, 0.8381, 0.9331]], "relaxed_in": "r²SCAN", "starting_structure": "a calculated one from the Alexandria database"}, "values": {"band_gap_eV": 9.13, "gap_type": "indirect", "valence_top_at": "zone-boundary point k = (0, 0.5, 1)", "conduction_bottom_at": "Γ", "least_direct_gap_eV": 9.2, "least_direct_gap_at": "Γ", "band_gap_with_spin_orbit_eV": 9.13}, "ground_state": {"method": "r²SCAN", "program": "dft", "energy_above_hull_meV_per_atom": 7, "band_gap_eV": 7.79, "magnetic_order": "none"}, "notes_on_the_results": {"notes": ["Spin–orbit coupling doesn't change the gap in r²SCAN on this structure, and so is taken not to change HSE06's.", "The remaining notes are on the crystal's structure and ground state.", "The crystal lies 7 meV per atom above another structure of this formula, one from the Materials Project in space group P2_1/m."], "on_the_method": {"known_error": "In our tests on 19 halides to which it gave over 6 eV, HSE06 was 2 eV narrower than the measured gap on average."}}, "run_times": {"this_property": ["HSE06 single point with band energies (18 atoms, 3×3×3 k-mesh, bands at 3 k-points): 22 s on 16 vCPUs (Intel Xeon).", "r²SCAN+SOC single point with band energies (18 atoms, 50 k-points, with a search for the band edges over many further k-points): 12 s on 16 vCPUs (Intel Xeon).", "Together these used 9.1 vCPU-minutes.", "Of these, the runs added for a study of the band edges with spin–orbit coupling (methods run: r²SCAN+SOC) used 3.2 vCPU-minutes.", "A calculation may also rest on runs that weren't added for it."]}}